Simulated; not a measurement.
{"formula": "C3H3LiMnO6", "space_group": "P2_13", "property": "altermagnetism and spin splitting", "method": {"name": "r²SCAN+U+rVV10 (U = 1.7 eV on Mn)", "program": "dft", "known_error": "Its classing of a given order agreed with a second analysis for all 137 antiferromagnets in our tests, and r²SCAN overstated the largest splitting by 40% in the one metal that we set against photoemission (Yang et al., arXiv:2405.12575)."}, "notes": ["These values belong to the calculated collinear order, which may well not be the real one, and another order would have others.", "The remaining notes are on the crystal's structure and ground state.", "In our tests on oxides of divalent Mn or Ni, the gap in r²SCAN with a U was mostly too narrow, by up to 1.8 eV.", "r²SCAN+U+rVV10 can choose the wrong magnetic order, or give one to a crystal that really has none."], "caution": "Some of these results are doubtful; see the notes after them.", "structure": {"cell": {"a": 8.658}, "sites": [["Li", "4a", 0.0814, 0.0814, 0.0814], ["Mn", "4a", 0.6125, 0.6125, 0.6125], ["H", "12b", 0.0288, 0.4526, 0.7621], ["C", "12b", 0.0165, 0.2386, 0.4047], ["O", "12b", 0.0512, 0.1223, 0.3258], ["O", "12b", 0.0513, 0.8565, 0.1453]], "relaxed_in": "r²SCAN+U+rVV10 (U = 1.7 eV on Mn)", "starting_structure": "a calculated one from the Materials Cloud three-dimensional crystals database, as copied in the data set Massive Atomic Diversity"}, "values": {"is_altermagnet": true, "largest_spin_moment_within_a_sphere_μB": 4.28, "wave_type": "d", "mean_splitting_in_the_top_1_eV_of_filled_states_eV": 0.002, "mean_splitting_in_the_bottom_1_eV_of_empty_states_eV": 0.011, "largest_splitting_in_those_filled_states_eV": 0.013, "is_clearly_below_other_sorts_of_order": false, "best_other_order_less_best_altermagnet_meV_per_magnetic_atom": 0.0}, "ground_state": {"method": "r²SCAN+U+rVV10", "program": "dft", "energy_above_hull_meV_per_atom": 141, "magnetic_order": "antiferromagnetic", "kind_of_order_is_decided_in_this_method": false}, "notes_on_the_results": {"notes": ["In the calculated order, spins are opposed in 2/3 of the Mn–Mn pairs at 5.31 Å. The real crystal's pattern can be another.", "It is an altermagnet, of d-wave type. No translation or inversion takes one spin's atoms to the other's, but a twofold screw rotation does. So the two spins' bands are split, with a sign that changes across two surfaces through Γ. Of the orders that were searched, the best that isn't an altermagnet lies within 0.5 meV per Mn of it, which is too close to rank. That compares the best order of each sort on the structure and k-points of the search's rougher runs, and so leaves out what each gains by relaxing. An order that alternates from cell to cell is no altermagnet. For each of the 7 distinct ways to double the cell, the one that is most like this order was also run, with no atom moved from this order's own relaxed structure. The lowest of those, which alternates across the (100) planes, lies within 0.5 meV per Mn of it, which is too close to rank. The energy that is given for the best other order counts the lowest of the doubled cells too.", "The splittings leave out spin–orbit coupling, and are between each band and the same band of the other spin at its k-point. A mean splitting is over a mesh of 251 k-points that is skewed to keep off the planes where symmetry allows no splitting. The largest splitting found in the top 1 eV of the filled states is 0.013 eV, between −0.10 and −0.09 eV from the valence top, at a point near k = (0.2, 0.2, 0). Bands are paired in order of energy, which understates a splitting where they cross. Here k is in the reciprocal axes of the conventional cell.", "The remaining notes are on the crystal's structure and ground state.", "The magnetic order is undecided, since the lowest states are too close to rank with confidence.", "The gap depends on the order: in r²SCAN+U+rVV10 and on the same k-points, another state, with a net moment of 5.0 μB per formula unit, has a gap that is 0.09 eV narrower."]}, "run_times": {"this_property": ["r²SCAN+U+rVV10 single point with band energies (56 atoms, 54 k-points, bands at 125 k-points, spin-polarised): 3.6 min on 16 vCPUs (AMD EPYC).", "r²SCAN+U+rVV10 single point, 8 runs (spin-polarised): from 21 s (56 atoms, 32 k-points) to 51 s (112 atoms, 16 k-points) on 16 vCPUs (AMD EPYC), summing to 5.5 min.", "Together these used 2.4 vCPU-hours."]}}